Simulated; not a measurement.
{"formula": "La2SeSF2", "space_group": "P4mm", "property": "orbital make-up of the electronic states", "method": {"name": "r²SCAN, with Löwdin's projections of the states", "program": "our DFT code", "known_error": "In our tests on 61 crystals, our DFT code and VASP agreed within 0.05 eV on a centre and 1 point on a share nine times in ten, but another choice of orbitals often changes a share by 10 to 60% of itself, and typically moves a centre by 0.1 eV, or by 0.3 for an early metal's d and 0.7 for a metal's p."}, "notes": ["Our DFT code projects the states on free atoms' orbitals, made orthogonal by Löwdin's method, and our own script averages over energy, so counts and shares are approximate.", "A shell's centre is the mean energy of the middle 80% of its filled states, over all its element's atoms, and its marks are the means around their 10% and 90% points. Its count includes its share of the bonds, so a formally empty shell has one too.", "What a shell has below the lowest energy that is counted, as in the 2s bands of N, O and F, is left out, so its count can be short.", "Energies are from the valence-band top, and states are counted down to −12 eV. A shell may have gaps between its marks, so its centre is a mean and needn't be a level. Weight in a distant band can pull a mark far out, and the centre too.", "The shares of the highest filled and the lowest empty state are means over any states that are degenerate with them. Those within 0.3 eV can differ, since a flatter band nearby can outweigh that state.", "The rest of the states lies in shells that aren't named, such as most elements' outer s, or in no orbital, as between the atoms. Most metals' empty p shells aren't projected on, so their neighbours' counts and shares take in part of that weight.", "The d shell of La is wide enough to take in part of the neighbours' states, so its weight in the filled states can be too high.", "The f shell of La is empty in the free atom, so its count is mixed in from other states, and its weight in the filled states depends much on the projection.", "r²SCAN puts the empty f levels of La too low, so their share of the lowest empty states can be too high.", "These states are calculated without spin–orbit coupling, which would split Se 4p.", "The remaining notes are on the crystal's structure and ground state.", "The gap in r²SCAN is typically 20 to 30% too narrow, by our tests."], "values": {"filled_shells": {"La 5d": {"electrons_per_atom": 1.4, "centre_eV": -3.35, "lower_mark_eV": -9.6, "upper_mark_eV": -0.8}, "La 4f": {"electrons_per_atom": 0.2, "centre_eV": -2.09, "lower_mark_eV": -6.1, "upper_mark_eV": -0.4}, "Se 4p": {"electrons_per_atom": 4.5, "centre_eV": -1.39, "lower_mark_eV": -2.5, "upper_mark_eV": -0.4}, "S 3p": {"electrons_per_atom": 4.7, "centre_eV": -1.35, "lower_mark_eV": -2.4, "upper_mark_eV": -0.5}, "F 2p": {"electrons_per_atom": 5.5, "centre_eV": -5.42, "lower_mark_eV": -5.9, "upper_mark_eV": -4.7}}, "shares_within_0.3_eV_of_the_valence_band_top_percent": {"Se 4p": 42, "S 3p": 41, "La 4f": 5, "La 5d": 5, "F 2p": 3, "the rest": 4}, "shares_within_0.3_eV_of_the_conduction_band_bottom_percent": {"La 5d": 76, "La 4f": 15, "Se 4p": 1, "the rest": 8}, "shares_of_the_highest_filled_state_percent": {"S 3p": 42, "Se 4p": 41, "F 2p": 7, "La 4f": 3, "La 5d": 1, "the rest": 6}, "shares_of_the_lowest_empty_state_percent": {"La 5d": 81, "La 4f": 11, "the rest": 8}}, "structure": {"cell": {"a": 4.106, "c": 7.08}, "sites": [["La", "1a", 0, 0, 0], ["La", "1b", 0.5, 0.5, 0.4475], ["Se", "1a", 0, 0, 0.5746], ["S", "1b", 0.5, 0.5, 0.8783], ["F", "2c", 0.5, 0, 0.2232]], "relaxed_in": "r²SCAN", "starting_structure": "a calculated one from the Open Quantum Materials Database"}, "ground_state": {"method": "r²SCAN", "program": "our DFT code", "energy_above_hull_meV_per_atom": 14, "magnetic_order": "none"}, "run_times": {"this_property": ["Our DFT code, r²SCAN single point with density of states (6 atoms, 144 k-points, 1,568-point k-mesh for the density of states): 36 s on 4 vCPUs (AMD EPYC)."]}}